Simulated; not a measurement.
{"formula": "Ca3SiO", "space_group": "Imma", "property": "core-level shift in X-ray photoemission", "of": {"line": "Ca 2p", "reference": "calcium, in space group 225"}, "method": {"name": "r²SCAN without spin–orbit coupling, with a core electron taken out of one atom in a supercell of 40 atoms, and the valence electrons relaxed (ΔSCF). Our own script subtracts the reference crystal's result", "program": "VASP 6.6.1, with our DFT code and pydefect 0.10.1 for a charged supercell's images", "known_error": "In our tests on 16 lines of oxides with a gap, 11 shifts were 0.4 to 1.5 eV above the measured ones, by 1.1 on average, and the others, which were Ti's and those of the narrow-gap Bi₂O₂Se, were up to 0.8 below them."}, "notes": ["The hole leaves the supercell charged. The screening part includes a correction of +0.15 eV for its periodic images, with the electrons' permittivity of 14.2 to 14.3 that our DFT code gives in r²SCAN.", "Counted from the valence band's top, as the known error's measurements of such crystals are too, a shift tells as much of that top as of the atom's charge. Counted from the Fermi level, as most spectra are, the line would lie higher by up to that top's real distance from the conduction band. The top is r²SCAN's, whose error differs between kinds of state, so a small shift between two crystals with unlike tops may be the functional's.", "The sites of Ca are numbered as the structure lists them, and a value without a site is the mean over its atoms.", "A positive shift is a higher binding energy than the reference's. The initial-state part is from the level's depth in the ground state, and the screening part is positive where the hole is screened less well than in the reference. Satellites, vibrations and surfaces are left out.", "The level's depth is from the crystal's own cell, and the screening part from two runs of the supercell with the same settings, with the hole and without. There the hole's atom is a species of its own, and the others may have softer PAW files.", "The reference was calculated at its measured structure.", "The remaining notes are on the crystal's structure and ground state.", "A measured crystal that otherwise matches it is reported with a distortion to a lower symmetry, which the calculated one lacks."], "caution": "The crystal's structure or ground state is in some doubt; see the notes after the results.", "structure": {"cell": {"a": 6.636, "b": 9.387, "c": 6.659}, "sites": [["Ca", "4e", 0, 0.25, 0.0361], ["Ca", "8g", 0.25, 0.5184, 0.25], ["Si", "4e", 0, 0.25, 0.501], ["O", "4a", 0, 0, 0]], "relaxed_in": "r²SCAN", "starting_structure": "a calculated one from the Materials Project"}, "values": {"binding_energy_from_the_valence_band_top_eV": 345.87, "binding_energy_shift_eV": -0.33, "initial_state_part_eV": -1.17, "screening_part_eV": 0.84, "binding_energy_from_the_valence_band_top_by_site_eV": {"Ca1": 345.87, "Ca2": 345.87}, "binding_energy_shift_by_site_eV": {"Ca1": -0.33, "Ca2": -0.33}, "initial_state_part_by_site_eV": {"Ca1": -1.18, "Ca2": -1.17}, "screening_part_by_site_eV": {"Ca1": 0.85, "Ca2": 0.84}, "counted_from": "the valence band's top", "reference_counted_from": "the Fermi level"}, "ground_state": {"method": "r²SCAN", "program": "our DFT code", "energy_above_hull_meV_per_atom": 0, "magnetic_order": "none"}, "notes_on_the_results": {"notes": ["The remaining notes are on the crystal's structure and ground state.", "In r²SCAN, a gap as narrow as this crystal's is often half the real one, or less."]}, "run_times": {"this_property": ["Our DFT code, r²SCAN DFPT permittivity and Born charges with their ground state (10 atoms, 180 k-points, 1,215-point k-mesh for the density and further k-points of its own for the field's response): 2.0 min on 16 vCPUs (AMD EPYC).", "pydefect, image-charge correction: 1 s on 4 vCPUs (AMD EPYC).", "Its runs, timed or not, include those on its reference."]}}